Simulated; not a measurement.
{"formula": "LaScIn2", "space_group": "Fm-3m", "property": "plasma frequency and Fermi velocity", "method": {"name": "r²SCAN", "program": "The DFT code and BoltzTraP2 26.3.1", "known_error": "In our tests on 28 metals, its plasma frequencies missed the measured ones by 13% in the median and were mostly too high, most of all in the magnets Fe and FeSn, at 1.7 and 2.6 times the measured."}, "notes": ["BoltzTraP2 interpolated the bands from 165 irreducible k-points. The sums over the Fermi surface are at 300 K, without spin–orbit coupling. The plasma frequency is Drude's, unscreened. All electrons are taken to have one mean free path λ, which isn't calculated. Correlations that make electrons heavier are left out."], "caution": "The crystal's structure or ground state is in some doubt; see the notes after the results.", "structure": {"cell": {"a": 7.539}, "sites": [["La", "4a", 0, 0, 0], ["Sc", "4b", 0.5, 0.5, 0.5], ["In", "8c", 0.25, 0.25, 0.25]], "relaxed_in": "r²SCAN", "starting_structure": "a calculated one from the Alexandria database"}, "values": {"plasma_frequency_eV": 3.68, "rms_fermi_velocity_1e5_m_per_s": 5.07, "resistivity_times_mean_free_path_1e-16_ohm_m2": 21.4}, "ground_state": {"method": "r²SCAN", "program": "dft", "energy_above_hull_meV_per_atom": 71, "magnetic_order": "none"}, "notes_on_the_results": {"notes": ["On their own k-mesh, these sums have 0.54 states per eV and atom at the Fermi level.", "The remaining notes are on the crystal's structure and ground state.", "Another structure of this formula, one from Alexandria in space group P4/mmm, lies 42 meV per atom below the crystal."]}, "run_times": {"this_property": ["r²SCAN single point with band energies, 5 runs (4 atoms, 432 k-points): from 7 s (bands at 73 k-points) to 29 s (bands at 320 k-points) on 4 vCPUs (Intel Xeon), summing to 84 s.", "BoltzTraP2, band interpolation and Boltzmann transport, 3 runs (4 atoms, 4 bands): from 6 s (35 irreducible k-points) to 7 s (165 irreducible k-points) on 4 vCPUs (Intel Xeon), summing to 19 s.", "Together these used 6.9 vCPU-minutes."]}}